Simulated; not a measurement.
{"step": "O2* → 2 O*", "covered_by": "CH2CHCH2*, 2 in the cell, or 1.9 a nm²", "face": "Ir(111)", "about": "Part of a network of reactions for the thermal atomic layer deposition of Ir on itself. The slab was cut from the crystal at rev-vdW-DF2's lattice (a = 3.859 Å), and is 11.1 Å thick, with its lowest 67% of atoms held. In rev-vdW-DF2's tests of this slab with Cl, CO and an adatom, a finer k-mesh than the energies' moved an energy of adsorption by up to 0.02 eV (1.0%), a wider cell (where the site was the same) by 0.05 eV (2.3%), and more held layers by 0.06 eV (2.9%), where the percentages are of those energies' mean size.", "method": "Plane-wave PAW DFT in our DFT code. rev-vdW-DF2 made the structures and vibrations, from starts that learned potentials proposed, and r²SCAN+rVV10, optB88-vdW and RPBE are single points on those structures. optB88-vdW is close kin to rev-vdW-DF2, so their agreement shows little. RPBE has no dispersion, so it binds large fragments too weakly, to the slab and to each other. A star marks what is adsorbed. Energies are electronic, with no zero-point energy unless they say so. PET-MAD ran with D3 dispersion. The slab is Ir96, with its lowest 64 atoms held, in a cell of 1.03 nm² by 27.5 Å, with a dipole correction. Its k-mesh is 2×2 shifted for structures and 3×3 shifted for energies, which are extrapolated from a Gaussian smearing of 0.2 eV. Each energy had a search for lower electronic states. rev-vdW-DF2's also tested for a magnet, and the other methods have spin only where it found one. In a bond or a structure the slab's atoms are marked (s) and the layer's (l), and z is from the slab's highest atom under the layer alone. Atoms count as bonded within 1.22 times the sum of their covalent radii plus 0.1 Å, and hollows of different stacking aren't told apart. Wavenumbers are with the slab held still, so by the reduced mass the stretch of a bond to one of its atoms is too low, by up to about half where that atom is much the lighter. The layer is held still too, so the stretch of a heavy atom's bond to one of its light atoms can be several times too low. The layer's copies are spectators, and whatever the equation names is added to them. Every structure has that same count, which stay whole on the slab but are arranged anew, and its energy is taken against the layer alone, as its own search arranged it, which needn't be the lowest way. What is added can squeeze the spectators into the rest of a small cell, which can cost more than on a wide face at this coverage. Only a metal atom that is added, bare or in a complex, may bond to spectators, and not if one of its ligands is their like. Any other bond to one counts as another species, and so as another step. Whether such a layer would form, or last at a process's temperature, isn't tested here. Each reactant and product is at its lowest found, in a cell of its own with the whole layer. But O2* was sought by landing the free molecule, so a lower form may lie behind a barrier. A path may pass through such a form, and the values still count from the given one.", "the_layer_alone_in_rev-vdW-DF2": {"copies_by_their_bonds": {"C to 1 Ir (×3)": 2}}, "search": "The learned potential PET-MAD began 18 scans and 40 guesses with the bonds half made, tried tops in 112 further arrangements of the spectators, and refined the lowest. DFT tried 4 of its lowest paths, and a lower one may exist. Moves between sites, of the spectators too, are taken to be faster than the step.", "known_errors": ["Against 15 barriers of small molecules on Ru, Rh, Ir and NiAl, derived from measurements (three are those of functionals that match molecular beams, one of them RPBE), the mean absolute error was 0.41 eV (46% of the mean size) in rev-vdW-DF2, 0.50 (55%) in r²SCAN+rVV10, 0.35 (39%) in optB88-vdW and 0.16 (18%) in RPBE. On average rev-vdW-DF2 put the 7 from the gas 0.56 eV (77%) too low, the 5 splittings on the surface 0.29 eV (31%) too low and the 3 recombinations 0.28 eV (22%) too high. In rev-vdW-DF2, 29 differences between them of over 0.2 eV (0.87 on average) were 58% off, and 86% had the right sign. So rev-vdW-DF2 missed our pass mark (0.2 eV and 25%, with differences under 50% off and 85% right in sign). RPBE met it. Trends between faces are barely tested. No measured case had a halogen, a precursor or a large ligand, or was on Mo or a silicide.", "That check is of clean faces. Among spectators only two values were checked, water's binding among O on Ru and CO's barrier to burning among O on Rh (with 0.44 of a layer, against the measured 0.5), and the mean absolute error was 0.18 eV (20% of the mean size) in rev-vdW-DF2, 0.33 (37%) in r²SCAN+rVV10, 0.18 (21%) in optB88-vdW and 0.27 (30%) in RPBE. These are too few for a pass.", "A lower arrangement may exist. A fragment that is no step's reactant has seldom had such a start.", "Of 161 random states and tops on covered faces, a search twice as long from another seed found one lower by over 0.1 eV for 29 (18%), by 1.12 eV at most, and only a higher one for 25. It found one for 1 of the 2 that had none.", "In 14 random cases with no spin in the narrower cells, VASP's r²SCAN+rVV10 gave the saddles' heights over their two ends within 0.008 eV of this program's on average (1.0% of their mean size), and 0.04 eV at worst."], "outcome": "The top is a saddle that was converged on DFT's forces, with a negative curvature along its mode. DFT relaxations from its two sides gave the structures before and after it. Those could stop at 0.05 eV/Å, so either may be a shelf and no true minimum.", "top_above_the_reactants_eV": {"covered": {"rev-vdW-DF2": 0.08, "r²SCAN+rVV10": 0.17, "optB88-vdW": 0.06, "RPBE": 0.11, "range": "0.11 eV, 105% of their mean size (0.11 eV without RPBE)"}, "clean": {"rev-vdW-DF2": 0.13, "r²SCAN+rVV10": 0.22, "optB88-vdW": 0.1, "RPBE": 0.13}}, "top_above_the_free_molecule_eV": {"covered": {"rev-vdW-DF2": -1.66, "r²SCAN+rVV10": -1.54, "optB88-vdW": -1.72, "RPBE": -0.8, "range": "0.92 eV, 64% of their mean size (0.18 eV without RPBE)", "signs": "agree"}, "clean": {"rev-vdW-DF2": -1.46, "r²SCAN+rVV10": -1.32, "optB88-vdW": -1.51, "RPBE": -0.73}}, "top_above_the_products_eV": {"covered": {"rev-vdW-DF2": 2.27, "r²SCAN+rVV10": 2.52, "optB88-vdW": 2.26, "RPBE": 2.12, "range": "0.40 eV, 17% of their mean size (0.26 eV without RPBE)"}, "clean": {"rev-vdW-DF2": 2.5, "r²SCAN+rVV10": 2.8, "optB88-vdW": 2.47, "RPBE": 2.3}}, "reaction_energy_eV": {"covered": {"rev-vdW-DF2": -2.18, "r²SCAN+rVV10": -2.35, "optB88-vdW": -2.2, "RPBE": -2.01, "range": "0.34 eV, 16% of their mean size (0.17 eV without RPBE)", "signs": "agree"}, "clean": {"rev-vdW-DF2": -2.37, "r²SCAN+rVV10": -2.57, "optB88-vdW": -2.37, "RPBE": -2.16}}, "rise_of_the_top_from_the_clean_face_eV": {"rev-vdW-DF2": -0.2, "r²SCAN+rVV10": -0.22, "optB88-vdW": -0.21, "RPBE": -0.07, "range": "0.15 eV, 86% of their mean size (0.02 eV without RPBE)", "signs": "agree"}, "rates": {"about": "By transition-state theory, at kT/h over the highest in free energy of the top and the two sides, with no tunnelling, diffusion or count of equivalent paths. Where two fragments meet, a constant is per site, and is to be multiplied by both coverages. The adsorbate's atoms vibrate harmonically on a rigid slab, with imaginary modes and those under 50 cm⁻¹ raised to that, which understates the entropy of what is loosely bound. They leave out the layer's own vibrations and the entropy of its arrangements.", "°C": [200, 300, 400], "forward": {"rev-vdW-DF2_zero_point_change_to_the_top_eV": -0.03, "rev-vdW-DF2_prefactor_over_the_top_at_300_°C_per_s": "7.6e+12", "log10_rate_constant_per_s": {"rev-vdW-DF2": [12.2, 12.4, 12.5], "r²SCAN+rVV10": [11.3, 11.6, 11.9], "optB88-vdW": [12.5, 12.6, 12.6], "RPBE": [12.0, 12.2, 12.3], "range": [1.2, 1.0, 0.7], "range_without_RPBE": [1.2, 1.0, 0.7]}}, "backward": {"rev-vdW-DF2_zero_point_change_to_the_top_eV": -0.03, "rev-vdW-DF2_prefactor_over_the_top_at_300_°C_per_s": "1.5e+13", "log10_rate_constant_per_s": {"rev-vdW-DF2": [-10.7, -6.5, -3.6], "r²SCAN+rVV10": [-13.5, -8.8, -5.5], "optB88-vdW": [-10.7, -6.5, -3.5], "RPBE": [-9.1, -5.2, -2.4], "range": [4.4, 3.6, 3.1], "range_without_RPBE": [2.8, 2.3, 2.0]}}, "from_the_gas": {"about": "Of an ideal gas that is trapped at every collision, and then either leaves or takes this step, on 15 sites a nm². It assumes a free way to where the path begins, which may be a ready hole in the layer, so the real chance may be orders of magnitude lower.", "collisions_per_site_and_s_at_10_Pa": [14000.0, 13000.0, 12000.0], "log10_chance_per_collision_if_the_way_in_is_free": {"rev-vdW-DF2": [0.0, 0.0, 0.0], "r²SCAN+rVV10": [0.0, 0.0, 0.0], "optB88-vdW": [0.0, 0.0, 0.0], "RPBE": [0.0, 0.0, 0.0], "range": [0.0, 0.0, 0.0], "range_without_RPBE": [0.0, 0.0, 0.0]}}}, "in_rev-vdW-DF2": {"apart": {"O2*": "O to 1 Ir (×2)", "O*": "O to 3 Ir"}, "along_the_path": {"before": {"eV_against_the_top_on_the_structures_mesh": -0.08, "parting_O1–O2_Å": 1.44, "bonded": "O to 1 Ir (×2)"}, "top": {"eV_against_the_top_on_the_structures_mesh": 0.0, "parting_O1–O2_Å": 1.68, "bonded": "O to 1 Ir (×2)"}, "after": {"eV_against_the_top_on_the_structures_mesh": -0.38, "parting_O1–O2_Å": 2.69, "bonded": "O to 1 Ir (×2)"}}, "at_the_top": {"bonds_to_the_slab_Å": {"O1–Ir(s)": [1.88], "O2–Ir(s)": [1.89]}, "bader_charge_e": -0.94, "bader_charges_e": {"O1": -0.46, "O2": -0.49}, "work_function_eV": {"the_layer_alone": 4.49, "with_it": 4.79}, "wavenumbers_cm-1": "367i 140 237 298 555 598", "to_the_nearest_spectators_Å": ["O2–H(l) 2.30", "O2–H(l) 2.41"], "structure_Å": "O1 0.00 0.00 1.75; O2 -0.80 -1.48 1.73; Ir(s) 0.28 0.45 -0.06; Ir(s) -1.06 -1.89 -0.10; H(l) 0.53 -3.25 2.34; H(l) -2.84 -0.24 2.12"}}, "doubts": ["The barrier to getting through the layer from the gas has no estimate here, and may be what limits this step."], "run_times": ["a search for a fragment's layers with the learned potential PET-MAD (152 atoms): 3,305 s on 16 vCPUs (AMD EPYC).", "anneals by molecular dynamics, and relaxations with a learned potential, and not DFT (112 atoms): 85 s on one shared H100.", "relaxations with a learned potential, and not DFT (112 atoms): 1 s on one shared H100.", "rev-vdW-DF2 relaxation of a slab in our DFT code, 4 runs (112 atoms): 121 to 241 s each on 16 vCPUs (AMD EPYC).", "rev-vdW-DF2 single point on a slab in our DFT code, with a search for lower electronic states, 4 runs (112 to 114 atoms): 60 to 981 s each on 16 vCPUs (AMD EPYC, Intel Xeon).", "a search for a fragment's poses with the learned potential PET-MAD (98 atoms): 191 s on 16 vCPUs (AMD EPYC).", "a search for a step's saddles with the learned potential PET-MAD, 2 runs (98 to 114 atoms): 664 to 853 s each on 16 vCPUs (AMD EPYC, Intel Xeon).", "a search for a fragment's poses among spectators with the learned potential PET-MAD (114 atoms): 267 s on 16 vCPUs (AMD EPYC).", "rev-vdW-DF2 search for a saddle and its ends in our DFT code, with the learned potential PET-MAD choosing the steps (114 atoms): 3,080 s on 16 vCPUs (Intel Xeon).", "r²SCAN+rVV10 single point on a slab in our DFT code, with a search for lower electronic states, 2 runs (112 to 114 atoms): 484 to 487 s each on 16 vCPUs (Intel Xeon).", "optB88-vdW single point on a slab in our DFT code, with a search for lower electronic states, 2 runs (112 to 114 atoms): 84 to 119 s each on 16 vCPUs (AMD EPYC, Intel Xeon).", "RPBE single point on a slab in our DFT code, with a search for lower electronic states, 2 runs (112 to 114 atoms): 62 to 143 s each on 16 vCPUs (AMD EPYC).", "rev-vdW-DF2 force constants of an adsorbate by finite differences in our DFT code (114 atoms): 421 s on 16 vCPUs (AMD EPYC)."]}